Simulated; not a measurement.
{"formula": "HgNp(PO4)2", "space_group": "C2/m", "property": "Bader charges", "method": {"name": "r²SCAN+U (U = 1 eV on Np), with Bader's analysis of the density", "program": "our DFT code", "known_error": "In our tests on over 100 crystals, our DFT code's and VASP's mean charges of an element differed by 0.01 e in the median, and by about 0.3 e at most, in perchlorates, where our DFT code's match a calculation with all the electrons."}, "notes": ["Sites are numbered by element in the order of the structure's list, and are given only where an element's atoms differ by 0.05 e or more.", "A Bader charge is not an oxidation state: in a salt it's usually smaller, and in an alloy it also counts how the atoms share the space.", "Our own script averages the atoms' charges, and gives any maximum of the density on a bond between two like atoms of a non-metal or metalloid to those atoms.", "The values leave out spin–orbit coupling.", "The remaining notes are on the crystal's structure and ground state.", "The ground state's moments on neptunium are the spins alone, without the orbital moments that spin–orbit coupling brings. The real moments on neptunium, and their order, may be quite different, or they may vanish.", "r²SCAN+U can choose the wrong magnetic order, or give one to a crystal that really has none."], "caution": "The crystal's structure or ground state is in some doubt; see the notes after the results.", "structure": {"cell": {"a": 8.768, "b": 5.644, "c": 7.724, "beta": 100.39}, "sites": [["Hg", "2a", 0, 0, 0], ["Np", "2c", 0, 0, 0.5], ["P", "4i", 0.327, 0, 0.2678], ["O", "4i", 0.2256, 0, 0.4102], ["O", "4i", 0.2314, 0, 0.0799], ["O", "8j", 0.0698, 0.2771, 0.7098]], "relaxed_in": "r²SCAN+U (U = 1 eV on Np)", "starting_structure": "a calculated one from the Alexandria database"}, "values": {"mean_charges_e": {"Hg": 1.19, "Np": 2.74, "P": 3.89, "O": -1.46}, "charges_of_unlike_sites_e": {"O1": -1.5, "O2": -1.37, "O3": -1.49}, "mean_basin_volumes_Å3": {"Hg": 22.8, "Np": 16.7, "P": 2.9, "O": 16.6}}, "ground_state": {"method": "r²SCAN+U", "program": "our DFT code", "energy_above_hull_meV_per_atom": 0, "magnetic_order": "ferromagnetic", "kind_of_order_is_decided_in_this_method": false}, "notes_on_the_results": {"notes": ["The basins leave out 5% of the cell, where the density is under 0.001 electrons per bohr³.", "The remaining notes are on the crystal's structure and ground state.", "The magnetic order is undecided, since the lowest states are too close to rank with confidence.", "The gap depends on the order: in r²SCAN+U and on the same k-points, another state, with opposed spins and no net moment, has a gap that is 0.23 eV wider."]}, "run_times": {"this_property": ["Our DFT code, r²SCAN+U single point with Bader charges (12 atoms, 240 k-points, spin-polarised): 38 s on 16 vCPUs (Intel Xeon)."]}}